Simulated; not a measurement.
{"fragment": "Rh(C2H4)2(acac)", "formula": "RhC9H15O2", "covered_by": "O*, 16 in the cell, or 10.2 a nm²", "abbreviations": {"acac": "acetylacetonate, C5H7O2"}, "face": "Rh(111)", "about": "Part of a network of reactions for the thermal atomic layer deposition of Rh on itself. The slab was cut from the crystal at rev-vdW-DF2's lattice (a = 3.811 Å), and is 6.6 Å thick, with its lowest 50% of atoms held. In rev-vdW-DF2's tests of this slab with Cl, CO and an adatom, a finer k-mesh than the energies' moved an energy of adsorption by up to 0.01 eV (0.6%), a wider cell (where the site was the same) by 0.04 eV (2.1%), and more held layers by 0.06 eV (3.0%), where the percentages are of those energies' mean size. The clean slab has no moment in rev-vdW-DF2, but r²SCAN+rVV10 has a magnetic state that is 3 meV an atom lower, which isn't used.", "method": "Plane-wave PAW DFT in our DFT code. rev-vdW-DF2 made the structures and vibrations, from starts that learned potentials proposed, and r²SCAN+rVV10, optB88-vdW and RPBE are single points on those structures. optB88-vdW is close kin to rev-vdW-DF2, so their agreement shows little. RPBE has no dispersion, so it binds large fragments too weakly, to the slab and to each other. A star marks what is adsorbed. Energies are electronic, with no zero-point energy unless they say so. PET-MAD ran with D3 dispersion. The slab is Rh100, with its lowest 50 atoms held, in a cell of 1.57 nm² by 25 Å, with a dipole correction. Its k-mesh is 2×2 shifted for structures and 3×3 for energies, which are extrapolated from a Gaussian smearing of 0.2 eV. Each energy had a search for lower electronic states. rev-vdW-DF2's also tested for a magnet, and the other methods have spin only where it found one. In a bond or a structure the slab's atoms are marked (s) and the layer's (l), and z is from the slab's highest atom under the layer alone. Atoms count as bonded within 1.22 times the sum of their covalent radii plus 0.1 Å, and hollows of different stacking aren't told apart. Wavenumbers are with the slab held still, so by the reduced mass the stretch of a bond to one of its atoms is too low, by up to about half where that atom is much the lighter. The layer is held still too, so the stretch of a heavy atom's bond to one of its light atoms can be several times too low. The layer's copies are spectators, and whatever the equation names is added to them. Every structure has that same count, which stay whole on the slab but are arranged anew, and its energy is taken against the layer alone, as its own search arranged it, which needn't be the lowest way. What is added can squeeze the spectators into the rest of a small cell, which can cost more than on a wide face at this coverage. Only a metal atom that is added, bare or in a complex, may bond to spectators, and not if one of its ligands is their like. Any other bond to one counts as another species, and so as another step. Whether such a layer would form, or last at a process's temperature, isn't tested here.", "the_layer_alone_in_rev-vdW-DF2": {"copies_by_their_bonds": {"O to 3 Rh": 16}}, "known_errors": ["Against 9 binding energies of H, O and small molecules on Ru, Rh and Ir, derived from measurements, the mean absolute error was 0.33 eV (29% of the mean size) in rev-vdW-DF2, 0.49 (43%) in r²SCAN+rVV10, 0.33 (29%) in optB88-vdW and 0.29 (25%) in RPBE. In rev-vdW-DF2, all of them were too strong. RPBE's error is mostly that of NH₃ and two alkanes, which it binds too weakly or not at all. In rev-vdW-DF2, 7 differences between them of over 0.2 eV (0.61 on average) were 25% off, and 100% had the right sign. So rev-vdW-DF2 missed our pass mark (0.2 eV and 25%, with differences under 50% off and 85% right in sign). Trends between faces are barely tested. No measured case had a halogen, a precursor or a large ligand, or was on Mo or a compound.", "In all 26 whole reactions that were checked against tabulated enthalpies (of metal halides, carbonyls and RuO₄), all four methods put the way from the gaseous precursor to the film too far uphill, by a mean 1.6 to 1.9 eV a molecule (47% to 57% of the mean size). Their spread doesn't show this error, and how it's shared among the steps is unknown.", "That check is of clean faces. Among spectators only two values were checked, water's binding among O on Ru and CO's barrier to burning among O on Rh (with 0.44 of a layer, against the measured 0.5), and the mean absolute error was 0.18 eV (20% of the mean size) in rev-vdW-DF2, 0.33 (37%) in r²SCAN+rVV10, 0.18 (21%) in optB88-vdW and 0.27 (30%) in RPBE. These are too few for a pass.", "A lower arrangement may exist. A fragment that is no step's reactant has seldom had such a start.", "Of 161 random states and tops on covered faces, a search twice as long from another seed found one lower by over 0.1 eV for 29 (18%), by 1.12 eV at most, and only a higher one for 25. It found one for 1 of the 2 that had none.", "In 14 random cases with no spin in the narrower cells, VASP's r²SCAN+rVV10 gave the saddles' heights over their two ends within 0.008 eV of this program's on average (1.0% of their mean size), and 0.04 eV at worst."], "search": "The learned potential PET-MAD relaxed 56 starts, and then 32 changes to the lowest. The starts brought the free molecule down onto the layer or into a hole in it, or took its poses from the clean face, so a lower form may lie behind a barrier. Some were set aside, as one of the slab's atoms left its site (1 start). Another learned potential relaxed the lowest again. DFT relaxed 4 of the proposed structures.", "reaction": "Rh(C2H4)2(acac)(g) → Rh(C2H4)2(acac)*", "its_energy_eV": {"covered": {"rev-vdW-DF2": -1.48, "r²SCAN+rVV10": -1.74, "optB88-vdW": -1.84, "RPBE": 0.43, "range": "2.27 eV, 165% of their mean size (0.36 eV without RPBE)", "signs": "differ, but only by RPBE's"}, "clean": {"rev-vdW-DF2": -2.46, "r²SCAN+rVV10": -3.12, "optB88-vdW": -2.48, "RPBE": 0.47}}, "rise_from_the_clean_face_eV": {"rev-vdW-DF2": 0.98, "r²SCAN+rVV10": 1.38, "optB88-vdW": 0.65, "RPBE": -0.04, "range": "1.42 eV, 186% of their mean size (0.73 eV without RPBE)", "signs": "differ, but only by RPBE's"}, "in_rev-vdW-DF2": {"bonded": "it lies clear of the slab", "bonded_on_the_clean_face": "Rh to 2 Rh; C to 1 Rh (×3); O to 1 Rh (×2)", "bonds_to_the_slab_Å": "none, and the nearest contact is 3.04 Å", "own_bonds_Å": {"Rh1–C2": 2.16, "Rh1–C5": 2.17, "C2–C5": 1.39, "Rh1–C8": 2.16, "Rh1–C11": 2.17, "C8–C11": 1.39, "C14–C18": 1.5, "Rh1–O19": 2.03, "C18–O19": 1.29, "C18–C20": 1.4, "C20–C22": 1.4, "C22–C23": 1.5, "Rh1–O27": 2.02, "C22–O27": 1.29}, "bader_charge_e": 0.65, "bader_charges_e": {"Rh1": 0.9, "C2": -0.07, "C5": -0.08, "C8": -0.07, "C11": -0.08, "C14": 0.03, "C18": 0.74, "O19": -1.06, "C20": -0.03, "C22": 0.74, "C23": 0.03, "O27": -1.06}, "work_function_eV": {"the_layer_alone": 6.56, "with_it": 5.21}, "moment_of_the_cell_μB": 0.32, "wavenumbers_cm-1": "38 40 48 61 64 97 107 121 123 134 138 154 173 186 194 215 233 258 275 287 362 366 425 446 452 470 537 612 648 664 677 693 785 816 823 925 937 945 946 955 969 975 996 1002 1009 1015 1016 1184 1193 1200 1253 1254 1262 1343 1345 1364 1408 1415 1417 1425 1431 1435 1500 1506 1510 1513 2950 2951 3012 3013 3036 3038 3038 3041 3054 3055 3111 3113 3117 3136 3141", "to_the_nearest_spectators_Å": ["H7–O(l) 2.38", "H6–O(l) 2.39", "Rh1–O(l) 2.40"], "structure_Å": "Rh1 0.00 0.00 3.70; C2 -1.76 0.70 4.74; H3 -2.15 -0.05 5.43; H4 -1.45 1.65 5.19; C5 -2.04 0.64 3.38; H6 -1.97 1.55 2.77; H7 -2.64 -0.17 2.96; C8 -0.27 -1.88 4.72; H9 -1.11 -1.84 5.42; H10 0.70 -2.10 5.17; C11 -0.48 -2.09 3.36; H12 0.33 -2.47 2.74; H13 -1.49 -2.19 2.96; C14 1.79 3.92 3.84; H15 2.79 4.28 3.60; H16 1.06 4.37 3.16; H17 1.52 4.23 4.86; C18 1.70 2.42 3.74; O19 0.49 1.96 3.71; C20 2.87 1.65 3.75; H21 3.81 2.19 3.75; C22 2.95 0.24 3.74; C23 4.28 -0.43 3.83; H24 4.41 -0.85 4.84; H25 4.32 -1.27 3.12; H26 5.11 0.26 3.62; O27 1.95 -0.56 3.70; O(l) -2.75 -1.56 1.03; O(l) -2.70 3.05 1.05; O(l) -0.04 -0.01 1.30"}, "notes": ["Rh(C2H4)2(acac)* is bound differently on the clean face (Rh to 2 Rh; C to 1 Rh (×3); O to 1 Rh (×2)), so the two faces' values are of unlike states."], "doubts": ["Some of these results are doubtful; see the notes after them."], "notes_on_the_results": {"doubts": ["Rh(C2H4)2(acac)* has a moment, but r²SCAN+rVV10 would make the whole slab a magnet. So that method ran without spin, and its energy includes rev-vdW-DF2's change with spin, of -0.01 eV.", "Rh(C2H4)2(acac)* has no bond to the surface, but a Bader charge of +0.65 e in rev-vdW-DF2. The energy of such a transfer of charge depends on the cell's area, and these functionals tend to overstate it.", "On PET-MAD 12 of 112 starts of Rh(C2H4)2(acac)* on the clean face broke up, so it may split as it lands. Its state is only the lowest that stayed whole."]}, "run_times": ["a search for a fragment's layers with the learned potential PET-MAD (133 atoms): 1,316 s on 16 vCPUs (AMD EPYC).", "anneals by molecular dynamics, and relaxations with a learned potential, and not DFT (116 atoms): 147 s on one shared H100.", "relaxations with a learned potential, and not DFT, 2 runs (116 to 143 atoms): 1 to 2 s each on one shared H100.", "rev-vdW-DF2 relaxation of a slab in our DFT code, 8 runs (116 to 143 atoms): 80 to 1,669 s each on 16 vCPUs (AMD EPYC, Intel Xeon).", "rev-vdW-DF2 single point on a slab in our DFT code, with a search for lower electronic states, 4 runs (116 to 143 atoms): 46 to 789 s each on 16 vCPUs (AMD EPYC, Intel Xeon).", "a search for a fragment's poses with the learned potential PET-MAD (127 atoms): 2,050 s on 16 vCPUs (AMD EPYC).", "a search for a fragment's poses among spectators with the learned potential PET-MAD (143 atoms): 510 s on 16 vCPUs (AMD EPYC).", "r²SCAN+rVV10 single point on a slab in our DFT code, with a search for lower electronic states, 2 runs (116 to 143 atoms): 272 to 701 s each on 16 vCPUs (AMD EPYC, Intel Xeon).", "optB88-vdW single point on a slab in our DFT code, with a search for lower electronic states (116 atoms): 91 s on 16 vCPUs (AMD EPYC).", "RPBE single point on a slab in our DFT code, with a search for lower electronic states (116 atoms): 90 s on 16 vCPUs (Intel Xeon).", "rev-vdW-DF2 single point on a slab in our DFT code, with a search for lower electronic states (143 atoms): 546 s on 32 vCPUs (AMD EPYC).", "rev-vdW-DF2 force constants of an adsorbate by finite differences in our DFT code, 5 runs (143 atoms): 3,824 to 10,249 s each on 16 vCPUs (Intel Xeon).", "optB88-vdW single point on a slab in our DFT code, with a search for lower electronic states (143 atoms): 542 s on 32 vCPUs (AMD EPYC).", "RPBE single point on a slab in our DFT code, with a search for lower electronic states (143 atoms): 658 s on 32 vCPUs (AMD EPYC)."]}